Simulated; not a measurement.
{"formula": "Sc2Pt4InAl", "space_group": "P-3m1", "property": "relaxed structure and formation energy", "method": {"name": "r²SCAN", "program": "our DFT code", "known_error": "On alloys and other crystals with few anions or none in our tests, it missed measured formation enthalpies by 0.05 eV per atom and volumes by 1.5% on average. Its competing phases and elements may have used any of our builds. Put on one zero, their energies agreed within 0.13 meV per atom in nine of ten, but about one magnetic run in fifty ended in another state."}, "notes": ["A learned potential took the relaxation's first steps, and DFT finished it. No distortion of lower symmetry was looked for, except any that an order of spins or orbitals brings, so the crystal may be unstable against one.", "The values with spin–orbit coupling rest on a further run, with no atom moved. All the others leave it out. In our tests on six compounds, our DFT code and VASP differed by 0.01 eV per atom on average in the coupling's effect on the formation energy.", "The hull is built from a list of measured and predicted phases of these elements, in the same method. Most of those were relaxed by a learned potential and then loosely by DFT, which in a few left the potential's cell as it was.", "In our tests the cohesive energies of 22 transition metals missed by 0.4 eV per atom on average, and a compound carries its elements' errors in proportion.", "The states at the Fermi level are averaged over about 0.1 eV.", "A label such as Pt1 counts that element's sites, in the structure's order.", "Our list of phases has no other structure of this formula, so none was compared."], "structure": {"cell": {"a": 4.347, "c": 8.746}, "sites": [["Sc", "2d", "1/3", "2/3", 0.2554], ["Pt", "2d", "1/3", "2/3", 0.5835], ["Pt", "2d", "1/3", "2/3", 0.8983], ["In", "1a", 0, 0, 0], ["Al", "1b", 0, 0, 0.5]], "relaxed_in": "r²SCAN", "before_relaxation": {"source": "a calculated one from the Open Quantum Materials Database", "space_group": "P-3m1", "cell": {"a": 4.365, "c": 8.787}, "sites": [["Sc", "2d", "1/3", "2/3", 0.2551], ["Pt", "2d", "1/3", "2/3", 0.5839], ["Pt", "2d", "1/3", "2/3", 0.8973], ["In", "1a", 0, 0, 0], ["Al", "1b", 0, 0, 0.5]]}}, "values": {"formation_energy_eV_per_atom": -1.099, "energy_above_hull_meV_per_atom": 45, "cohesive_energy_eV_per_atom": 5.7, "band_gap_eV": 0.0, "states_at_fermi_level_per_eV_per_atom": 0.59, "unenhanced_sommerfeld_coefficient_mJ_per_K2_per_mol_of_atoms": 1.39, "density_g_per_cm3": 11.74, "volume_Å3_per_atom": 17.89, "magnetic_order": "none", "formation_energy_with_spin_orbit_eV_per_atom": -1.076, "band_gap_with_spin_orbit_eV": 0.0, "states_at_fermi_level_with_spin_orbit_per_eV_per_atom": 0.54, "dimensions_of_bonding": 3, "is_polar": false, "nearest_neighbours_Å": {"Pt–Al": 2.61, "Pt–In": 2.66, "Sc–Pt": 2.85}, "neighbours": {"Sc": "8 Pt at 2.85 to 3.12 Å, 3 Al at 3.30 Å and 3 In at 3.36 Å", "Pt1": "3 Al at 2.61 Å, 4 Pt (1 at 2.75 and 3 at 2.90 Å) and 4 Sc (1 at 2.87 and 3 at 2.88 Å)", "Pt2": "3 In at 2.66 Å, 4 Pt (1 at 2.75 and 3 at 3.08 Å) and 4 Sc (3 at 2.85 and 1 at 3.12 Å)", "In": "6 Pt at 2.66 Å and 6 Sc at 3.36 Å", "Al": "6 Pt at 2.61 Å and 6 Sc at 3.30 Å"}, "lowest_mixture_of_other_formulas": [{"formula": "ScPt3Al2", "space_group": "P6_3/mmc", "share_of_atoms": 0.375, "formation_energy_eV_per_atom": -1.243, "structure_is_by_analogy": true}, {"formula": "Sc2Pt3In", "space_group": "P-3m1", "share_of_atoms": 0.375, "formation_energy_eV_per_atom": -1.127, "structure_is_from": "our own calculations"}, {"formula": "ScPt2In", "space_group": "Pmma", "share_of_atoms": 0.25, "formation_energy_eV_per_atom": -1.022, "structure_is_from": "our own calculations"}], "energy_above_that_mixture_meV_per_atom": 45}, "notes_on_the_results": {"notes": ["The formation energy is relative to hcp Sc (ferromagnetic in r²SCAN, unlike the real metal; the moments lower that metal by about 40 meV per Sc atom), fcc Pt, tetragonal In and fcc Al.", "No lower state came from starting with parallel or opposed spins."]}, "run_times": {"relaxation_and_ground_state": ["The learned potential PET-MAD, first guess at the structure, which DFT may not use (8 atoms): 11 s on 4 vCPUs (AMD EPYC).", "Our DFT code, r²SCAN single point, 10 runs: from 7 s (8 atoms, 243 k-points, light settings) to 21 s (16 atoms, 128 k-points, spin-polarised, light settings) on 4 vCPUs (AMD EPYC), summing to 2.3 min.", "Our DFT code, r²SCAN single point, 2 runs (16 atoms, 128 k-points, spin-polarised, light settings): 16 to 17 s each on 16 vCPUs (AMD EPYC).", "Our DFT code, r²SCAN relaxation (8 atoms, 375 k-points, 5 steps): 7 s on 16 vCPUs (AMD EPYC).", "Our DFT code, r²SCAN single point with band energies (8 atoms, 405 k-points, bands at 208 k-points): 8 s on 16 vCPUs (AMD EPYC).", "Our DFT code, r²SCAN single point with density of states (8 atoms, 196 k-points, 1,568-point k-mesh for the density of states): 14 s on 4 vCPUs (AMD EPYC).", "Our DFT code, r²SCAN+SOC single point with density of states (8 atoms, 196 k-points, 1,568-point k-mesh for the density of states): 21 s on 16 vCPUs (AMD EPYC).", "Together these used 29 vCPU-minutes."]}}